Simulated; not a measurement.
{"formula": "PrHf3F15", "space_group": "R3m", "property": "band gap", "method": {"name": "HSE06, without phonons or spin–orbit coupling, but for the values that name the coupling", "program": "our DFT code"}, "notes": ["HSE06's band edges were sought on its k-mesh, at points where the ground state's bands lie at or near their edges, and where its own levels pointed to a narrower gap. So a place that symmetry doesn't fix is usually taken from those bands, and is only rough.", "Real 4f levels can lie within the gap, and absorb light below it.", "Coordinates of k are in the reciprocal axes of the conventional cell.", "The remaining notes are on the crystal's structure and ground state.", "Pr is calculated as trivalent, with its 4f electrons held in the core, so their moment and levels are left out. Its PAW file is pslibrary's, regenerated with an added f projector that was set by agreement with VASP.", "Pr's filled 4f level can really lie above the anions' bands, and narrow the gap greatly. Pr₂O₃'s measured optical gap is 3.9 eV (quoted by Boust et al., arXiv:2110.00400), while in our test HSE06 gave 5.3 with Pr's 4f shell frozen.", "The ground state's values with spin–orbit coupling are our DFT code's without it, plus the changes that VASP finds in r²SCAN, since our DFT code can't add it with our PAW files that hold 4f electrons in the core."], "caution": "The crystal's structure or ground state is in some doubt; see the notes after the results.", "values": {"band_gap_eV": 9.21, "gap_type": "indirect", "valence_top_at": "near k = (1, 0, 0.22)", "conduction_bottom_at": "near k = (0, 0.5, 0.05)", "least_direct_gap_eV": 9.24, "least_direct_gap_at": "near k = (0.7, 0.05, 0.1)", "band_gap_with_spin_orbit_eV": 9.05, "least_direct_gap_with_spin_orbit_eV": 9.07}, "structure": {"cell": {"a": 12.286, "c": 6.159}, "sites": [["Pr", "3a", 0, 0, 0.0144], ["Hf", "9b", 0.1441, 0.8559, 0.5083], ["F", "9b", 0.074, 0.926, 0.3008], ["F", "9b", 0.0799, 0.9201, 0.7486], ["F", "9b", 0.2194, 0.7806, 0.6942], ["F", "18c", 0.0802, 0.3748, 0.2847]], "relaxed_in": "r²SCAN", "starting_structure": "a calculated one from the Open Quantum Materials Database"}, "ground_state": {"method": "r²SCAN", "program": "our DFT code", "energy_above_hull_meV_per_atom": 17, "band_gap_eV": 7.58, "band_gap_with_spin_orbit_eV": 7.43, "magnetic_order_without_4f_moments": "none"}, "notes_on_the_results": {"notes": ["The gap with spin–orbit coupling is HSE06's, less the 0.16 eV that the coupling takes from the gap in VASP's r²SCAN on this structure. That is only an estimate, and may be too wide, since VASP's band edges weren't searched for. The least direct gap with it is estimated in the same way. The coupling can't be added in our DFT code, since our PAW files with 4f electrons in the core are only scalar-relativistic.", "The remaining notes are on the crystal's structure and ground state.", "The ground state's band edges weren't searched for again with spin–orbit coupling, so its gap with that may be too wide."], "on_the_method": {"known_error": "In our tests on 19 halides to which it gave over 6 eV, HSE06 was 2 eV narrower than the measured gap on average."}}, "run_times": {"this_property": ["Our DFT code, HSE06 single point with band energies (19 atoms, 3×3×3 k-mesh, bands at 7 k-points): 2.2 min on 16 vCPUs (Intel Xeon)."]}}